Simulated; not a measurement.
{"material": "amorphous SiO₂ on monolayer MoSe₂", "family": "amorphous insulators on monolayer channels", "design": {"channel": "MoSe2", "host": "Si", "guest": null, "share": 0.1, "nitrogen": 0}, "what": "band alignment of amorphous SiO₂ and monolayer MoSe₂, as the mean of 16 stacks", "method": "A stack is periodic, with one perfect trigonal prismatic sheet of 12 formula units between the two faces of a film of the insulator. The film was melted and quenched alone by the learned potential PET-MAD, with every mass set to 25 u, and four hydrogens on each face, which extra anions balance (two H₂O in an oxide). Restraints kept it within 21 Å, the anions apart, and each hydrogen on an anion near its face. That potential, with D3's dispersion, laid the sheet on the film and set the stack's height. Then r²SCAN+rVV10 relaxed its atoms for up to about eight steps at Γ, and r²SCAN at one other k-point lined up the sheet and the film's middle by the potentials at their atoms. The insulator's edges are medians over 6 cells of the glass alone, which PET-MAD quenched and r²SCAN relaxed. They are from PBE0 with 1/ε∞ of exact exchange, in one snapshot of PET-MAD's zero-point and 300 K vibrations. The sheet is cut from the 2H crystal, as r²SCAN+rVV10 relaxes that. Its edges are the free sheet's in HSE06, each moved as spin–orbit coupling moves r²SCAN's. The code is our DFT code, but for the crystal, the spin–orbit shifts and the glass's ε∞, which are VASP's. The optical permittivity is from r²SCAN in VASP.", "check_against_measurements": {"summary": "This method failed its check, against 20 barriers for holes by photoemission on MoS₂ and WS₂ of one or more layers. A change of insulator was 1.31 eV off (root mean square), where 0.5 was allowed and predicting no change gives 1.28. The values were 1.0 eV off, and the worst, one each of TiO₂ and ZnO, 2.5 eV. Three changes of channel on silica were 0.95 eV off, against 0.57. Six conduction edges by internal photoemission were from 0.4 eV too low to 1.4 eV too high. These figures are from before hydrogen was tethered to the anions in the melt. The channel's gap, which the barrier for electrons subtracts, is unchecked, as are the density, the permittivity and the bonds.", "properties": {}}, "caveats": ["The barriers rest on the dipoles of the film's faces, which the potential and the assumed amount of hydrogen set, and the standard errors leave that out. The potential feels no long-range field, and nothing keeps a film unpolarised. So a stack's barriers are for the film's middle, between faces whose own can differ by 2 eV. An insulator that is grown on a sheet may meet it quite differently, and its screening of the sheet's gap isn't included.", "A stack has a gap if r²SCAN gives it over 0.3 eV at its one k-point. The others are averaged in, and the mean is unsound if they are the majority.", "By our own rule, a cell is partly crystallised if its cations' strongest Bragg peak is over half a perfect crystal's. Glassy ones have 0.15 to 0.4 of it, and some lie between.", "The hybrid's gaps of these glasses can miss those of real films by about 2 eV either way. Silica's is 9.9 eV against a measured 8.9 (Afanas'ev and Stesmans, 2000).", "The quick quench leaves defects in some films, such as molecules of water, or silicon with under four anions."], "percent_of_stacks_with_a_gap": 93.75, "channel_gap_ev": 1.799, "values": {"electron_barrier_ev": 2.785, "hole_barrier_ev": 5.245, "insulator_gap_ev": 9.83, "density_g_cm3": 2.308, "optical_permittivity": 2.179}, "standard_errors_of_sampling": {"electron_barrier_ev": 0.24, "hole_barrier_ev": 0.227, "insulator_gap_ev": 0.192, "density_g_cm3": 0.033, "optical_permittivity": 0.02}, "standard_deviation_between_stacks_ev": 0.793, "with_the_glass_edges_from": {"r2scan": {"electron_barrier_ev": 1.582, "hole_barrier_ev": 2.757}, "hse06": {"electron_barrier_ev": 1.813, "hole_barrier_ev": 3.648}, "dielectric_dependent_pbe0_at_rest": {"electron_barrier_ev": 2.904, "hole_barrier_ev": 5.503}}, "partly_crystallised_but_counted_with_the_rest": {"stacks": "0 of 16", "cells_of_the_glass": "0 of 6"}, "estimate_for_four_sheets": {"how": "No such stack was calculated. Four free sheets' edges are placed by the potentials at their outermost sheet's atoms, in the monolayer's line-up. They are from a 6×6 k-mesh, which can widen the gap by about 0.1 eV.", "electron_barrier_ev": 2.824, "hole_barrier_ev": 5.466, "channel_gap_ev": 1.539}, "definitions": "The barrier for holes is the channel's valence edge less the insulator's, and that for electrons is the insulator's conduction edge less the channel's. By our own rule, the glass's valence edge passes over one filled level for every 20 anions, which in oxides usually puts it 0.2 to 0.7 eV under the highest, and with nitrogen can put it further. Its conduction edge passes over up to as many empty levels that are spread over fewer than ten atoms.", "run_times": ["r²SCAN and HSE06 on the channel in our DFT code, 2 runs (3 to 12 atoms): 10 to 58 s each on 16 vCPUs (AMD EPYC).", "melt, quench and vibrations of the glass with PET-MAD, 6 runs (117 atoms): 2,438 to 2,602 s each on 4 vCPUs (AMD EPYC).", "r²SCAN relaxation of the glass in our DFT code, 6 runs (117 atoms): 114 to 294 s each on 16 vCPUs (AMD EPYC, Intel Xeon).", "levels of the glass in our DFT code, once with HSE06 and twice with dielectric-dependent PBE0, 6 runs (117 atoms): 205 to 374 s each on 16 vCPUs (AMD EPYC, Intel Xeon).", "melt and quench of the film with PET-MAD, 16 runs (150 atoms): 1,723 to 2,804 s each on 4 vCPUs (AMD EPYC).", "relaxation of the sheet on the film with PET-MAD and D3, 16 runs (186 atoms): 234 to 992 s each on 4 vCPUs (AMD EPYC, Intel Xeon).", "r²SCAN+rVV10 relaxation of the stack in our DFT code, 16 runs (186 atoms): 71 to 304 s each on 16 vCPUs (AMD EPYC, Intel Xeon)."]}